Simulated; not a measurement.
{"formula": "Hf2ZrN4", "space_group": "Cmcm", "property": "electronic permittivity and Born charges", "method": {"name": "HSE06 perturbation theory, with the ions held, on the structure from r²SCAN", "program": "dft", "known_error": "In our tests of HSE06 on 19 crystals without moments, the electronic permittivity was typically 2% from the measured one, and at worst 35% too low."}, "notes": ["The structure's stability wasn't tested in HSE06.", "The values leave out spin–orbit coupling."], "caution": "Some of these results are doubtful; see the notes after them.", "structure": {"cell": {"a": 3.105, "b": 10.362, "c": 10.425}, "sites": [["Hf", "8f", 0, 0.3684, 0.0726], ["Zr", "4c", 0, 0.1151, 0.25], ["N", "4a", 0, 0, 0], ["N", "4c", 0, 0.4726, 0.25], ["N", "8f", 0, 0.27, 0.6205]], "relaxed_in": "r²SCAN", "starting_structure": "a calculated one from the Open Quantum Materials Database"}, "values": {"electronic_permittivity": null, "refractive_index": null, "principal_refractive_indices": null, "birefringence": null, "reflectance_below_the_gap": null, "electronic_polarisability_Å3_per_formula_unit": null, "electronic_permittivity_tensor": null, "born_charges_e": null}, "ground_state": {"method": "r²SCAN", "program": "dft", "energy_above_hull_meV_per_atom": 0, "magnetic_order": "none"}, "notes_on_the_results": {"notes": ["The numbers that follow are only as calculated, and are too unsure to count as results. The response to a field didn't converge with the k-points of our usual mesh, and no finer one was run.", "Electronic permittivity ε∞, with the ions held: 10.19 along a, 9.37 along b and 7.94 along c, with a mean of 9.17. Well below the gap and above the vibrations, the mean gives a refractive index of 3.028, and the birefringence is 0.374.", "Born charges in e, as means over directions: Hf +5.58 (principal values +4.63, +6.02 and +6.10), Zr +5.29 (principal values +4.37, +5.21 and +6.28), N1 −4.21 (principal values −5.14, −4.71 and −2.77), N2 −4.20, N3 −4.02 (principal values −4.57, −4.41 and −3.09).", "Where the gap without exact exchange is narrow or closed, as it is here, HSE06's electronic permittivity can be far off.", "The remaining notes are on the crystal's structure and ground state.", "In r²SCAN, a gap as narrow as this crystal's is often half the real one, or less."]}, "run_times": {"this_property": ["HSE06 single point (14 atoms, 80 k-points): 33 s on 16 vCPUs (AMD EPYC).", "HSE06 DFPT permittivity and Born charges with their ground state (14 atoms, 80 k-points): 19 min on 32 vCPUs (AMD EPYC).", "Together these used 10 vCPU-hours."]}}